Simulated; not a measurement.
{"formula": "ZnAlSbTe", "space_group": "R3m", "property": "point defect", "of": {"defect": "Sb vacancy"}, "method": {"name": "HSE06 supercell at one k-point, with the atoms held where r²SCAN+rVV10 left them after a search in PBEsol, and corrected for its size", "program": "VASP 6.6.1, with our DFT code for the band gap and the permittivities, and pydefect 0.10.1 for the correction", "known_error": "Seven anion vacancies' levels were 0.5 eV from measured ones on average."}, "notes": ["Charges from +3 to −3 were calculated, in a supercell of 48 atoms whose images lie 11.5 Å apart. There, at one mean-value k-point, away from Γ, VASP relaxed 20 defect structures with PBEsol, and then, with r²SCAN+rVV10, the best at each charge that the defect held. A relaxation stops, often at its first step in the second functional, once it is predicted to gain under 4 meV more in the first or 8 meV in the second, and that gain is counted. One that runs out of steps may have up to 50 meV left. The size correction (after Kumagai and Oba) uses a static permittivity of 11.0 to 11.2 by axis.", "Only the nearest neighbours are listed, so longer bonds may be left out.", "The remaining notes are on the crystal's structure and ground state.", "The gap in r²SCAN+rVV10 is typically 20 to 30% too narrow, by our tests.", "With spin–orbit coupling a gap in r²SCAN+rVV10 is usually too narrow, so it needn't be nearer the real one than the gap without."], "caution": "Some of these results are doubtful; see the notes after them.", "values": {"host_band_gap_eV": 2.05, "stable_charges": [3, 1, -1, -3], "further_charges_may_be_stable": true, "transition_levels": [{"charges": "+3/+1", "above_valence_band_eV": 0.18, "below_conduction_band_eV": 1.87}, {"charges": "+1/-1", "above_valence_band_eV": 0.82, "below_conduction_band_eV": 1.23}, {"charges": "-1/-3", "above_valence_band_eV": 1.47, "below_conduction_band_eV": 0.58}]}, "structure": {"cell": {"a": 4.33, "c": 21.197}, "sites": [["Zn", "3a", 0, 0, 0], ["Al", "3a", 0, 0, 0.4969], ["Sb", "3a", 0, 0, 0.1229], ["Te", "3a", 0, 0, 0.6225]], "relaxed_in": "r²SCAN+rVV10", "starting_structure": "a calculated one from the Alexandria database"}, "ground_state": {"method": "r²SCAN+rVV10", "program": "our DFT code", "energy_above_hull_meV_per_atom": 9, "magnetic_order": "none"}, "notes_on_the_results": {"notes": ["VASP then ran HSE06 on seven of the defect's structures and on the perfect cell, with the atoms held. Those are the states that were stable in r²SCAN or might become so, and the hybrid hasn't tested any other charge. The valence-band top is the perfect cell's highest level, moved by r²SCAN's step from its k-point to the true top, and the gap of 2.1 eV is HSE06's by our DFT code. These values leave out spin–orbit coupling, which narrows the ground state's gap by 0.22 eV.", "As the Fermi level rises through the gap, the defect's charge goes from +3 to +1, then −1, then −3. (+3/+1) lies 0.18 eV above the valence-band top and 1.87 eV below the conduction-band bottom. It takes more than one electron at once (negative U), and there the charge +2 lies 0.29 eV higher. (+1/−1) lies 0.82 eV above the valence-band top and 1.23 eV below the conduction-band bottom. It takes more than one electron at once, but there the charge 0 lies 0.05 eV higher, so near that a negative U isn't shown. (−1/−3) lies 1.47 eV above the valence-band top and 0.58 eV below the conduction-band bottom. It takes more than one electron at once (negative U), and there the charge −2 lies 0.15 eV higher.", "Counting from the valence-band top, the study from r²SCAN+rVV10's energies, in the same gap, has (+3/+1) at 0.01 eV; (+1/0) at 0.67 eV; (0/−1) at 0.77 eV; (−1/−3) at 1.34 eV.", "At a charge of +3, its nearest Zn (at first 2.60 Å away) moves about 0.7 Å outwards, and its 3 nearest Al (at first 2.64 Å away) move about 0.6 Å outwards. At a charge of +1, its nearest Zn (at first 2.60 Å away) moves about 0.7 Å outwards, and its 3 nearest Al (at first 2.64 Å away) move by up to 0.6 Å outwards and 0.6 Å inwards. At a charge of −1, one Al atom nearby moves 1.2 Å towards the site, and then has 2 Al at 2.78 Å, 1 Te at 2.81 Å and 2 Sb at 3.01 Å. At a charge of −3, one Al atom nearby moves 1.9 Å towards the site, and then has 1 Zn at 2.47 Å and 2 Al at 2.62 Å.", "That near the valence-band top, and at so high a charge, (+3/+1) may not lie in the gap at all, given the error of the correction for the cell's size.", "The study in r²SCAN has these doubts, which the hybrid hasn't tested. With the Fermi level at the valence-band top, Te on Sb's site and a distant vacancy of Te together cost 1.3 eV less, so there this vacancy may turn into such a pair."]}, "run_times": {"this_property": ["Our DFT code, r²SCAN single point, 2 runs (4 atoms): 4 s (108 k-points) and 7 s (392 k-points) on 4 vCPUs (Intel Xeon 6975P-C).", "Our DFT code, r²SCAN single point with band energies, 3 runs (4 atoms): from 6 s (196 k-points, bands at 4 k-points) to 7 s (108 k-points, bands at 9 k-points) on 4 vCPUs, summing to 20 s.", "Our DFT code, HSE06 single point (4 atoms, 108 k-points): 27 s on 16 vCPUs (AMD EPYC).", "Our DFT code, r²SCAN DFPT Γ-point phonons, permittivity and Born charges with their ground state (4 atoms, 196 k-points, further k-points of its own for the field's response): 30 s on 16 vCPUs (AMD EPYC).", "pydefect, finite-size charge corrections, 29 runs: 2 to 3 s each on 4 vCPUs, summing to 59 s.", "Its runs, timed or not, include those on the perfect crystal, and the semilocal search for the defect's structures."]}}